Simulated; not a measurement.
{"formula": "BaCl2·2H2O", "space_group": "P2_1/c", "property": "band gap", "method": {"name": "HSE06, without phonons or spin–orbit coupling, but for the values that name the coupling", "program": "dft"}, "values": {"band_gap_eV": 6.84, "gap_type": "direct", "valence_top_at": "Γ", "conduction_bottom_at": "Γ", "least_direct_gap_eV": 6.84, "band_gap_with_spin_orbit_eV": 6.82}, "structure": {"cell": {"a": 6.718, "b": 10.926, "c": 9.68, "beta": 132.79}, "sites": [["Ba", "4e", 0.104, 0.2144, 0.1472], ["O", "4e", 0.3059, 0.1486, 0.5103], ["O", "4e", 0.4409, 0.6411, 0.5616], ["H", "4e", 0.2394, 0.0656, 0.4923], ["H", "4e", 0.4366, 0.6252, 0.4599], ["H", "4e", 0.4823, 0.562, 0.6237], ["H", "4e", 0.5034, 0.1378, 0.6024], ["Cl", "4e", 0.0743, 0.5812, 0.7099], ["Cl", "4e", 0.3392, 0.6036, 0.2001]], "relaxed_in": "r²SCAN", "starting_structure": "a measured one from the Crystallography Open Database"}, "ground_state": {"method": "r²SCAN", "program": "dft", "energy_above_hull_meV_per_atom": 0, "band_gap_eV": 6.1, "magnetic_order": "none"}, "notes_on_the_results": {"notes": ["The gap with spin–orbit coupling is HSE06's, less the 0.02 eV that the coupling takes from the gap in r²SCAN on this structure."], "on_the_method": {"known_error": "In our tests on 19 crystals other than halides to which it gave over 6 eV, HSE06 missed the measured gap, mostly an edge of absorption, by 0.65 eV on average, and was usually too narrow."}}, "run_times": {"this_property": ["HSE06 single point with band energies (36 atoms, 12 k-points, bands at 6 k-points): 36 s on 16 vCPUs (AMD EPYC).", "r²SCAN+SOC single point with band energies (36 atoms, 24 k-points, with a search for the band edges over many further k-points): 31 s on 16 vCPUs (AMD EPYC).", "Together these used 18 vCPU-minutes.", "Of these, the runs added for a study of the band edges with spin–orbit coupling (methods run: r²SCAN+SOC) used 8.3 vCPU-minutes.", "A calculation may also rest on runs that weren't added for it."]}}